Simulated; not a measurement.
{"formula": "Sr2MgSn2", "space_group": "C2/m", "property": "plasma frequency and Fermi velocity", "method": {"name": "r²SCAN", "program": "The DFT code and BoltzTraP2 26.3.1", "known_error": "In our tests on 28 metals, its plasma frequencies missed the measured ones by 13% in the median and were mostly too high, most of all in the magnets Fe and FeSn, at 1.7 and 2.6 times the measured."}, "notes": ["BoltzTraP2 interpolated the bands from 4147 irreducible k-points. The sums over the Fermi surface are at 300 K, without spin–orbit coupling. The plasma frequency is Drude's, unscreened. All electrons are taken to have one mean free path λ, which isn't calculated. Correlations that make electrons heavier are left out."], "caution": "Some of these results are doubtful; see the notes after them.", "structure": {"cell": {"a": 12.314, "b": 5.018, "c": 11.842, "beta": 119.32}, "sites": [["Sr", "4i", 0.0026, 0, 0.1752], ["Sr", "4i", 0.1798, 0, 0.5997], ["Mg", "4i", 0.282, 0, 0.1331], ["Sn", "4i", 0.3619, 0, 0.9314], ["Sn", "4i", 0.4815, 0, 0.6175]], "relaxed_in": "r²SCAN", "starting_structure": "a calculated one from the Alexandria database"}, "values": {"plasma_frequency_eV": 0.86, "rms_fermi_velocity_1e5_m_per_s": 3.3, "resistivity_times_mean_free_path_1e-16_ohm_m2": 239, "lowest_plasma_frequency_eV": 0.54, "highest_plasma_frequency_eV": 1.04, "resistivity_times_mean_free_path_along_best_axis_1e-16_ohm_m2": 174, "resistivity_times_mean_free_path_along_worst_axis_1e-16_ohm_m2": 548}, "ground_state": {"method": "r²SCAN", "program": "dft", "energy_above_hull_meV_per_atom": 37, "magnetic_order": "none"}, "notes_on_the_results": {"notes": ["The plasma frequency is 1.04 eV along b, 0.93 at 5° from the normal to the bc plane and 0.54 at 5° from c, with a root mean square of 0.86. On their own k-mesh, these sums have 0.084 states per eV and atom at the Fermi level.", "The resistivity times λ is 174 × 10⁻¹⁶ Ω m² along b, 200 at 2° from the normal to the bc plane and 548 at 2° from c, with a harmonic mean of 239.", "In this method it has few carriers, whose number rests on a slight overlap of the bands, so these figures are only rough."]}, "run_times": {"this_property": ["r²SCAN single point with band energies, 10 runs (10 atoms, 160 k-points): from 12 s (bands at 85 k-points) to 64 s (bands at 1,527 k-points) on 16 vCPUs (AMD EPYC), summing to 5.1 min.", "BoltzTraP2, band interpolation and Boltzmann transport, 4 runs (10 atoms, 6 bands): from 2 s (85 irreducible k-points) to 9 s (1,527 irreducible k-points) on 4 vCPUs (Intel Xeon), summing to 17 s.", "BoltzTraP2, band interpolation and Boltzmann transport (10 atoms, 6 bands, 4,147 irreducible k-points): 57 s on 32 vCPUs (AMD EPYC).", "Together these used 1.9 vCPU-hours."]}}